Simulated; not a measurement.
{"material": "amorphous SiO₂/largely crystalline HfO₂ with an oxide layer of 75% Zr and 25% Ta", "family": "dipole layers between amorphous silica and largely crystalline hafnia", "design": {"dopant": "Zr", "codopant": "Ta", "share": 25}, "added_cations_1e14_per_cm2": {"Ta": 1.81, "Zr": 5.44}, "method": "Learned potentials made this structure. NEP89 quenched the two films, and PET-MAD relaxed them, and then, with every mass set to 25 u, melted the middle of the stack at 5000 K, held it at 3200 K for 4.5 ps, cooled it to 1400 K in 9 ps and then to 100 K, and relaxed it. r²SCAN at 500 eV (PAW, Γ point, dipole correction) then relaxed it for up to 12 steps, towards 0.12 eV/Å. Atoms tagged 0 stayed where the potentials put them, and those tagged 2 moved as one body. The undoped stacks' and crystalline oxides' values were calculated beforehand in the DFT code, with the same PAW files. A threshold shift is the vacuum step of a blank, which is the same stack with a layer of HfO₂, less this stack's.", "check_against_measurements": "This method missed its check: for six elements, differences between mean shifts were 0.32 V off, where 0.25 was allowed and predicting no change gives 0.44. That supports a large change's direction, and not its size. The other quantities are unchecked. No measured shift was compared for Zr.", "limits": "There is no silicon channel, gate metal or fixed charge, and the layer was put at the interface by hand. The potentials have no explicit long-range electrostatics. PET-MAD's energies favour large dipoles more than r²SCAN's do, so it probably exaggerates differences between layers. The slab's free faces can set its gap. The melt's height is fixed by an assumed volume for each oxide, which the added thickness mostly repeats.", "note": "This is one small glass. Its step scatters from glass to glass by 0.6 to 1.2 V, depending on the layer, so only the mean of many is a prediction. A state's shares are as the DFT code divides it among the atoms, and another division would give other shares.", "zero_of_the_shifts": "The blank only adds HfO₂ to HfO₂, which should shift nothing, yet its vacuum step lies 0.26 ± 0.05 V from that of the stack with no layer, for an unknown cause. So the zero of these shifts is unsure by about that much, and those from the blank were mostly more negative than the measured ones. This layer's mean shift is negative from the blank and positive from the stack with no layer, so the calculation doesn't show which way it moves a threshold.", "threshold_shift_of_all_cells_V": {"mean": -0.126, "standard_error": 0.059, "cells": 127, "mean_from_the_stack_with_no_layer": 0.139}, "r2SCAN": {"vacuum_step_hafnia_less_silica_eV": -1.859, "slab_gap_eV": 3.802, "highest_filled_state_shares": {"O": 0.93, "Si": 0.07, "Hf": 0.0, "Zr": 0.0, "Ta": 0.0}, "lowest_empty_state_shares": {"O": 0.32, "Si": 0.01, "Hf": 0.03, "Zr": 0.29, "Ta": 0.34}, "threshold_shift_V": 0.358, "largest_force_left_eV_per_angstrom": 0.064, "dopants": {"Ta": {"effective_coordination_number": 5.15, "oxygen_bond_angstrom": 1.949, "share_of_its_oxygens_on_Si": 0.42, "share_of_its_oxygens_on_Hf": 0.33}, "Zr": {"effective_coordination_number": 5.03, "oxygen_bond_angstrom": 2.049, "share_of_its_oxygens_on_Si": 0.5, "share_of_its_oxygens_on_Hf": 0.35}}, "Si_O_Si_bridges": 39, "oxygens_on_one_Si": 17, "O_O_bonds": 0}, "structure_from_the_learned_potentials": {"cell_angstrom": [10.5, 10.5, 29.0], "elements": "O Si O O O O Si O O O Si O O O Si O O Si O Si O Si O O O Si O Si Si O Si Si O O O O Si O O O O O Si O O O O O Si Si Si Si O O O O O O O O Si O O Si Si Si O O Si O Si O O Hf O Hf Hf Hf Hf O Hf O Hf Hf O O Hf O Hf O Hf O Hf O O Hf O O O Hf O Hf O O O O O O O O O O Hf O O O O O O O O O O O Hf Hf Hf O Hf O O Hf O O O O Hf O Hf O Hf O O O O Zr O O Ta O O O O O O O Zr O Zr O Zr Ta O O O Zr O O Zr", "tags": "0101000010011010010001010111010000100011110111101101010110111110100100111122112212211212121122221111122122211221212221111222122111121211122221211111111111111111111111111", "positions_angstrom": [[2.121, 7.28, 5.092], [6.478, 9.263, 9.712], [10.264, 1.556, 7.827], [6.077, 6.772, 18.198], [2.691, 8.242, 7.582], [8.355, 8.876, 6.647], [4.831, 10.38, 5.976], [0.05, 10.174, 5.867], [6.389, 2.003, 12.082], [6.27, 8.581, 8.215], [0.687, 0.964, 6.604], [1.245, 7.379, 9.785], [1.33, 2.48, 9.807], [10.127, 7.461, 5.464], [1.369, 7.973, 11.298], [0.096, 8.623, 7.879], [5.405, 4.219, 6.242], [4.871, 5.907, 9.961], [1.073, 3.748, 7.432], [0.381, 2.865, 8.587], [3.674, 9.359, 5.398], [9.056, 4.09, 10.487], [3.021, 3.514, 5.569], [7.584, 8.278, 10.446], [0.8, 4.905, 5.108], [6.242, 3.218, 13.152], [4.379, 7.164, 20.013], [7.469, 9.869, 15.292], [0.868, 6.426, 5.676], [4.857, 4.03, 12.792], [1.425, 3.586, 5.857], [3.498, 0.993, 8.199], [4.831, 1.484, 5.502], [4.603, 10.494, 7.568], [6.822, 0.393, 9.826], [6.742, 6.724, 6.485], [9.913, 8.779, 6.417], [4.023, 2.496, 7.801], [3.424, 0.604, 9.775], [2.353, 3.449, 11.947], [8.677, 0.845, 11.464], [7.538, 4.158, 13.468], [6.857, 8.356, 6.729], [3.444, 5.912, 10.469], [2.636, 8.976, 11.301], [9.753, 3.927, 9.053], [6.13, 6.175, 10.89], [1.055, 6.288, 7.295], [3.3, 3.738, 13.187], [8.501, 4.563, 14.782], [1.317, 7.613, 8.185], [7.596, 6.822, 11.232], [0.813, 2.128, 5.454], [0.071, 8.839, 11.747], [2.126, 0.716, 7.346], [4.121, 0.329, 12.376], [5.927, 2.452, 14.553], [6.137, 9.443, 5.733], [7.784, 3.053, 10.338], [2.582, 4.88, 14.133], [3.796, 10.049, 10.993], [10.179, 3.568, 11.573], [3.237, 2.576, 14.338], [5.452, 5.758, 6.856], [7.388, 1.557, 10.86], [3.242, 7.932, 6.064], [4.287, 6.706, 6.249], [5.06, 9.131, 10.484], [4.372, 2.923, 6.258], [5.309, 5.519, 8.462], [1.05, 2.654, 11.404], [8.627, 5.644, 10.729], [4.476, 1.973, 19.938], [7.94, 5.762, 18.368], [2.611, 3.337, 21.886], [4.362, 4.751, 22.372], [4.407, 5.654, 18.468], [9.607, 3.102, 19.77], [4.361, 9.998, 22.386], [6.116, 5.863, 22.092], [6.094, 8.271, 19.738], [9.61, 3.334, 21.89], [0.861, 4.749, 22.372], [2.633, 8.216, 19.753], [6.27, 1.734, 18.185], [2.611, 0.611, 22.09], [9.627, 8.202, 19.805], [4.36, 8.625, 23.858], [0.787, 0.38, 18.622], [7.857, 3.376, 23.845], [4.472, 0.572, 18.488], [4.433, 4.472, 20.114], [9.612, 2.083, 23.474], [2.61, 8.585, 21.902], [4.358, 3.379, 23.843], [0.862, 9.997, 22.386], [8.05, 0.511, 16.349], [7.868, 7.147, 19.897], [0.874, 4.45, 20.192], [0.836, 5.653, 18.432], [7.915, 1.889, 20.044], [7.863, 4.749, 22.376], [0.861, 6.183, 23.903], [7.546, 8.396, 15.974], [4.362, 0.94, 23.903], [6.108, 3.339, 21.888], [6.109, 8.586, 21.903], [0.764, 1.914, 20.046], [0.889, 2.662, 16.269], [0.862, 0.939, 23.904], [0.864, 3.378, 23.843], [2.691, 6.703, 18.224], [2.612, 7.33, 23.482], [0.883, 7.121, 19.948], [7.867, 6.183, 23.906], [9.611, 0.606, 22.095], [6.113, 0.612, 22.092], [7.87, 4.508, 20.199], [8.57, 3.22, 15.703], [6.425, 4.228, 18.12], [9.576, 1.665, 18.144], [9.613, 5.861, 22.088], [9.609, 8.583, 21.901], [4.361, 6.184, 23.902], [6.254, 3.093, 19.83], [7.86, 9.997, 22.388], [6.112, 2.087, 23.473], [9.672, 6.895, 18.11], [2.56, 2.931, 19.812], [9.598, 4.41, 18.253], [4.414, 1.525, 16.551], [2.612, 2.088, 23.472], [5.985, 10.228, 14.812], [2.61, 5.863, 22.087], [0.936, 9.658, 20.246], [2.336, 9.339, 17.995], [7.882, 0.357, 18.602], [7.862, 0.938, 23.908], [9.613, 7.329, 23.482], [0.862, 8.624, 23.858], [6.113, 7.332, 23.483], [4.237, 9.716, 20.111], [7.857, 8.623, 23.859], [7.782, 9.668, 20.278], [1.211, 5.415, 16.263], [5.818, 2.94, 16.515], [9.543, 9.639, 18.467], [0.928, 1.208, 12.065], [1.261, 6.38, 14.382], [7.847, 5.716, 15.756], [2.474, 4.126, 18.193], [4.437, 4.42, 16.565], [2.853, 10.161, 15.022], [2.572, 1.361, 18.458], [9.809, 5.414, 14.232], [6.106, 9.714, 18.297], [4.345, 0.729, 14.322], [1.414, 6.865, 12.539], [1.726, 9.038, 16.044], [2.584, 7.417, 15.124], [9.923, 10.494, 12.621], [9.829, 1.676, 16.009], [9.959, 1.249, 14.267], [8.502, 9.57, 14.026], [0.107, 7.896, 15.012], [8.608, 7.414, 14.605], [0.435, 0.072, 16.529], [7.821, 7.079, 12.805], [2.467, 3.825, 16.075]]}, "structure_after_r2SCAN": {"cell_angstrom": [10.5, 10.5, 29.0], "elements": "O Si O O O O Si O O O Si O O O Si O O Si O Si O Si O O O Si O Si Si O Si Si O O O O Si O O O O O Si O O O O O Si Si Si Si O O O O O O O O Si O O Si Si Si O O Si O Si O O Hf O Hf Hf Hf Hf O Hf O Hf Hf O O Hf O Hf O Hf O Hf O O Hf O O O Hf O Hf O O O O O O O O O O Hf O O O O O O O O O O O Hf Hf Hf O Hf O O Hf O O O O Hf O Hf O Hf O O O O Zr O O Ta O O O O O O O Zr O Zr O Zr Ta O O O Zr O O Zr", "tags": "0101000010011010010001010111010000100011110111101101010110111110100100111122112212211212121122221111122122211221212221111222122111121211122221211111111111111111111111111", "positions_angstrom": [[2.121, 7.28, 5.092], [6.417, 9.173, 9.718], [10.264, 1.556, 7.827], [6.033, 6.542, 17.979], [2.691, 8.242, 7.582], [8.355, 8.876, 6.647], [4.831, 10.38, 5.976], [0.05, 10.174, 5.867], [6.482, 1.862, 11.998], [6.27, 8.581, 8.215], [0.687, 0.964, 6.604], [1.268, 7.319, 9.764], [1.288, 2.391, 9.796], [10.127, 7.461, 5.464], [1.355, 7.868, 11.284], [0.096, 8.623, 7.879], [5.405, 4.219, 6.242], [4.788, 5.754, 9.957], [1.073, 3.748, 7.432], [0.381, 2.865, 8.587], [3.674, 9.359, 5.398], [8.995, 3.994, 10.441], [3.021, 3.514, 5.569], [7.487, 8.162, 10.472], [0.8, 4.905, 5.108], [6.222, 3.04, 13.061], [4.358, 6.9, 19.821], [7.419, 9.66, 15.161], [0.868, 6.426, 5.676], [4.839, 3.823, 12.659], [1.425, 3.586, 5.857], [3.498, 0.993, 8.199], [4.831, 1.484, 5.502], [4.603, 10.494, 7.568], [6.739, 0.295, 9.773], [6.742, 6.724, 6.485], [9.913, 8.779, 6.417], [4.023, 2.496, 7.801], [3.387, 0.557, 9.756], [2.258, 3.334, 11.902], [8.733, 0.7, 11.214], [7.452, 4.036, 13.446], [6.857, 8.356, 6.729], [3.358, 5.597, 10.423], [2.583, 8.92, 11.322], [9.765, 3.938, 9.043], [5.998, 6.071, 10.936], [1.055, 6.288, 7.295], [3.287, 3.569, 13.073], [8.439, 4.39, 14.741], [1.317, 7.613, 8.185], [7.48, 6.696, 11.226], [0.813, 2.128, 5.454], [0.026, 8.673, 11.74], [2.126, 0.716, 7.346], [4.134, 0.284, 12.281], [5.894, 2.211, 14.413], [6.137, 9.443, 5.733], [7.759, 2.938, 10.184], [2.626, 4.721, 14.04], [3.746, 9.974, 10.94], [10.073, 3.41, 11.545], [3.216, 2.401, 14.217], [5.452, 5.758, 6.856], [7.408, 1.443, 10.729], [3.242, 7.932, 6.064], [4.287, 6.706, 6.249], [4.981, 9.023, 10.442], [4.372, 2.923, 6.258], [5.309, 5.519, 8.462], [0.966, 2.524, 11.38], [8.502, 5.517, 10.717], [4.443, 1.712, 19.748], [7.927, 5.539, 18.084], [2.592, 3.044, 21.676], [4.342, 4.458, 22.162], [4.387, 5.413, 18.276], [9.574, 2.865, 19.57], [4.342, 9.705, 22.175], [6.096, 5.57, 21.882], [6.069, 8.005, 19.519], [9.591, 3.04, 21.68], [0.842, 4.456, 22.162], [2.607, 7.96, 19.548], [6.24, 1.491, 18.019], [2.592, 0.318, 21.879], [9.603, 7.952, 19.584], [4.341, 8.332, 23.647], [0.755, 0.148, 18.435], [7.838, 3.083, 23.634], [4.442, 0.333, 18.299], [4.417, 4.206, 19.907], [9.593, 1.79, 23.264], [2.591, 8.292, 21.692], [4.339, 3.086, 23.633], [0.843, 9.704, 22.175], [7.978, 0.318, 16.2], [7.85, 6.891, 19.642], [0.858, 4.18, 19.991], [0.817, 5.415, 18.244], [7.893, 1.623, 19.865], [7.844, 4.456, 22.165], [0.842, 5.89, 23.693], [7.538, 8.209, 15.886], [4.343, 0.647, 23.692], [6.089, 3.046, 21.678], [6.09, 8.293, 21.692], [0.737, 1.652, 19.852], [0.805, 2.504, 16.006], [0.843, 0.646, 23.694], [0.845, 3.084, 23.632], [2.677, 6.467, 18.031], [2.592, 7.037, 23.271], [0.857, 6.863, 19.754], [7.848, 5.89, 23.695], [9.592, 0.313, 21.884], [6.094, 0.318, 21.881], [7.856, 4.233, 20.009], [8.417, 3.041, 15.666], [6.432, 3.996, 17.939], [9.542, 1.447, 17.963], [9.594, 5.568, 21.877], [9.59, 8.29, 21.69], [4.342, 5.891, 23.691], [6.238, 2.846, 19.636], [7.841, 9.704, 22.177], [6.093, 1.794, 23.262], [9.681, 6.68, 17.876], [2.53, 2.668, 19.61], [9.582, 4.19, 18.061], [4.403, 1.298, 16.382], [2.593, 1.794, 23.261], [5.931, 9.964, 14.668], [2.591, 5.57, 21.877], [0.915, 9.399, 20.038], [2.281, 9.11, 17.798], [7.853, 0.115, 18.424], [7.843, 0.645, 23.697], [9.594, 7.036, 23.271], [0.842, 8.331, 23.647], [6.094, 7.039, 23.273], [4.199, 9.451, 19.901], [7.838, 8.33, 23.648], [7.766, 9.386, 20.069], [1.208, 5.195, 16.104], [5.851, 2.712, 16.367], [9.525, 9.411, 18.262], [0.89, 1.075, 12.048], [1.274, 6.179, 14.286], [7.829, 5.54, 15.755], [2.451, 3.884, 18.006], [4.442, 4.169, 16.399], [2.756, 9.994, 14.798], [2.538, 1.131, 18.236], [9.749, 5.224, 14.184], [6.077, 9.477, 18.108], [4.316, 0.538, 14.233], [1.413, 6.699, 12.455], [1.679, 8.861, 15.852], [2.581, 7.236, 15.008], [9.856, 10.368, 12.508], [9.752, 1.497, 15.848], [9.689, 1.203, 14.073], [8.477, 9.372, 13.917], [0.106, 7.706, 14.873], [8.608, 7.237, 14.529], [0.367, -0.098, 16.302], [7.724, 6.913, 12.8], [2.466, 3.583, 15.914]]}, "run_times": ["melt and quench of 2 cells with the learned potential PET-MAD, 64 runs (169 atoms): 3,575 to 5,745 s each on 4 vCPUs (AMD EPYC).", "r²SCAN relaxation, 128 runs (169 atoms): 101 to 1,097 s each on 16 vCPUs (AMD EPYC, Intel Xeon).", "HSE06 single point, 4 runs (169 atoms): 649 to 826 s each on 16 vCPUs (AMD EPYC, Intel Xeon)."]}